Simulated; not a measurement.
{"formula": "Mo3Se2S4", "space_group": "P3m1", "property": "relaxed structure and formation energy", "method": {"name": "r²SCAN+rVV10", "program": "dft", "known_error": "On layered crystals in our tests, it missed measured formation enthalpies by 0.08 eV per atom and volumes by 1.9% on average. Its competing phases and elements may have used any of our builds. Put on one zero, their energies agreed within 0.13 meV per atom in nine of ten, but about one magnetic run in fifty ended in another state."}, "notes": ["A learned potential took the relaxation's first steps, and DFT finished it. No distortion of lower symmetry was looked for, except any that an order of spins or orbitals brings, so the crystal may be unstable against one.", "The hull is built from a list of measured and predicted phases of these elements, in the same method. Most of those were relaxed by a learned potential and then loosely by DFT, which in a few left the potential's cell as it was.", "In our tests the cohesive energies of 22 transition metals missed by 0.4 eV per atom on average, and a compound carries its elements' errors in proportion.", "A label such as Mo1 counts that element's sites, in the structure's order.", "The formation energy is relative to bcc Mo, trigonal Se and orthorhombic S₈."], "caution": "Some of these results are doubtful; see the notes after them.", "structure": {"cell": {"a": 3.214, "c": 19.581}, "sites": [["Mo", "1a", 0, 0, 0], ["Mo", "1a", 0, 0, 0.3572], ["Mo", "1b", "1/3", "2/3", 0.673], ["Se", "1b", "1/3", "2/3", 0.0863], ["Se", "1b", "1/3", "2/3", 0.9137], ["S", "1a", 0, 0, 0.5942], ["S", "1a", 0, 0, 0.7518], ["S", "1b", "1/3", "2/3", 0.2785], ["S", "1b", "1/3", "2/3", 0.436]], "relaxed_in": "r²SCAN+rVV10", "before_relaxation": {"source": "a calculated one from the Alexandria database", "space_group": "P3m1", "cell": {"a": 3.232, "c": 21.853}, "sites": [["Mo", "1a", 0, 0, 0], ["Mo", "1a", 0, 0, 0.3539], ["Mo", "1b", "1/3", "2/3", 0.673], ["Se", "1b", "1/3", "2/3", 0.0781], ["Se", "1b", "1/3", "2/3", 0.9219], ["S", "1a", 0, 0, 0.602], ["S", "1a", 0, 0, 0.744], ["S", "1b", "1/3", "2/3", 0.2829], ["S", "1b", "1/3", "2/3", 0.4249]]}}, "values": {"formation_energy_eV_per_atom": -0.893, "energy_above_hull_meV_per_atom": 20, "cohesive_energy_eV_per_atom": 4.86, "band_gap_eV": 0.84, "gap_is_direct": false, "least_direct_gap_eV": 0.91, "density_g_per_cm3": 5.44, "volume_Å3_per_atom": 19.47, "magnetic_order": "none", "dimensions_of_bonding": 2, "is_polar": true, "nearest_neighbours_Å": {"Mo–S": 2.41, "Mo–Se": 2.51}, "neighbours": {"Mo1": "6 Se at 2.51 Å and 6 Mo at 3.21 Å [MoSe₆ trigonal prism]", "Mo2 and Mo3": "6 S at 2.41 Å and 6 Mo at 3.21 Å [MoS₆ trigonal prism]", "Se1 and Se2": "3 Mo at 2.51 Å", "S1, S2, S3 and S4": "3 Mo at 2.41 Å"}, "lowest_mixture_of_other_formulas": [{"formula": "MoS2", "space_group": "P6_3/mmc", "share_of_atoms": 0.5, "formation_energy_eV_per_atom": -0.991, "structure_is_from": "the Materials Project"}, {"formula": "Mo3Se4S2", "space_group": "Cmcm", "share_of_atoms": 0.5, "formation_energy_eV_per_atom": -0.834, "structure_is_from": "our own calculations"}], "energy_above_that_mixture_meV_per_atom": 20}, "notes_on_the_results": {"notes": ["In a separate calculation of its elastic constants at 0 K, a strain lowered the structure's energy, so it came out mechanically unstable. These values are for it undistorted.", "Through its 6 Se, Mo1 shares edges with 6 Mo. Through their 6 S, Mo2 and Mo3 each share edges with 6 Mo.", "The strongest bonds, judged by their lengths, form layers, and the shortest contact between those is S–S at 3.61 Å.", "Another structure of this formula, one from the Materials Project in space group P-6m2, lies 15 meV per atom above the crystal.", "No moments survive from a start with parallel spins.", "The band gap is indirect, from A to K. The least direct gap lies at H.", "At its size, the gap in r²SCAN+rVV10 is typically 20 to 40% too narrow, by our tests, and can be under half the real one."]}, "run_times": {"relaxation_and_ground_state": ["The learned potential PET-MAD, first guess at the structure, which DFT may not use (9 atoms): 16 s on 4 vCPUs (AMD EPYC).", "r²SCAN+rVV10 single point (9 atoms, 98 k-points, spin-polarised): 19 s on 4 vCPUs (AMD EPYC).", "r²SCAN+rVV10 relaxation, 2 runs (9 atoms, 98 k-points): 10 s (2 steps) and 29 s (7 steps) on 4 vCPUs (AMD EPYC).", "r²SCAN+rVV10 relaxation (9 atoms, 288 k-points, 2 steps): 8 s on 16 vCPUs (AMD EPYC).", "r²SCAN+rVV10 single point with band energies (9 atoms, 200 k-points, bands at 122 k-points): 12 s on 16 vCPUs (AMD EPYC).", "r²SCAN+rVV10 single point with band energies, 2 runs (9 atoms, 200 k-points): 18 s (bands at 50 k-points) and 19 s (bands at 30 k-points) on 4 vCPUs (AMD EPYC).", "Together these used 13 vCPU-minutes."]}}